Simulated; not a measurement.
{"formula": "Ca2MnFeO5", "space_group": "Pnma", "property": "dielectric response", "method": {"name": "r²SCAN+U (U = 1.7 eV on Mn and 2.5 eV on Fe) finite displacements for the vibrations and the Born charges, by forces and Berry phases, and HSE06 perturbation theory for the electronic permittivity, at 0 K, in its magnetic order", "program": "dft", "known_error": "In our tests of this method on magnetic insulators in which HSE06 gave a value, most of them with a U, the electronic permittivity was typically 5% from the measured one (12 crystals, whose mean errors reached 10%), and the static one typically 7% (15, many measured at room temperature, whose mean errors reached 21%)."}, "notes": ["The indices and the reflectance, at normal incidence, hold well below the gap and above the vibrations, and the polarisability is by Clausius and Mossotti's relation. A single permittivity is a mean over directions, and the single index and the reflectance follow from the mean electronic permittivity. The principal indices are listed lowest first, and the birefringence is their spread.", "Tensors have x along a and y in the plane of a and b, and a Born tensor is that of the atom at its site's listed position, with a row for each direction of the field. An element's sites are numbered in the structure's order.", "The listed frequencies are harmonic, at Γ and transverse, with each degenerate set given once. Stability away from Γ wasn't calculated.", "The remaining notes are on the crystal's structure and ground state.", "In our tests on oxides, the gap in r²SCAN with a U missed measured ones by 0.5 eV on average, and was about as often too wide as too narrow.", "r²SCAN+U can choose the wrong magnetic order, or give one to a crystal that really has none."], "caution": "Some of these results are doubtful; see the notes after them.", "structure": {"cell": {"a": 5.283, "b": 15.433, "c": 5.426}, "sites": [["Ca", "8d", 0.0228, 0.1109, 0.4804], ["Mn", "4a", 0, 0, 0], ["Fe", "4c", 0.0534, 0.25, 0.9404], ["O", "4c", 0.4121, 0.25, 0.8854], ["O", "8d", 0.0288, 0.6425, 0.9319], ["O", "8d", 0.226, 0.5142, 0.2749]], "relaxed_in": "r²SCAN+U (U = 1.7 eV on Mn and 2.5 eV on Fe)", "starting_structure": "a calculated one from the Materials Project"}, "values": {"static_permittivity": 14.3, "electronic_permittivity": 4.35, "ionic_permittivity": 9.95, "refractive_index": 2.09, "principal_refractive_indices": [2.073, 2.079, 2.105], "birefringence": 0.032, "reflectance_below_the_gap": 0.124, "electronic_polarisability_Å3_per_formula_unit": 13.9, "static_permittivity_tensor": [[16.2, 0, 0], [0, 13.6, 0], [0, 0, 13.1]], "electronic_permittivity_tensor": [[4.32, 0, 0], [0, 4.43, 0], [0, 0, 4.3]], "born_charges_e": [{"site": "Ca", "mean": 2.48, "tensor": [[2.4, -0.16, -0.16], [0, 2.51, -0.18], [-0.02, 0.07, 2.52]]}, {"site": "Mn", "mean": 3.96, "tensor": [[4.27, -0.07, 0.21], [-0.08, 2.94, 0.14], [-0.26, -0.59, 4.67]]}, {"site": "Fe", "mean": 2.63, "tensor": [[2.58, 0, 0.26], [0, 3.05, 0], [-0.13, 0, 2.25]]}, {"site": "O1", "mean": -1.99, "tensor": [[-2.54, 0, 0.53], [0, -1.49, 0], [0.49, 0, -1.95]]}, {"site": "O2", "mean": -2.21, "tensor": [[-1.71, 0.15, -0.01], [0.31, -2.97, -0.5], [0.1, -0.52, -1.95]]}, {"site": "O3", "mean": -2.56, "tensor": [[-2.84, -0.01, -1.29], [0.03, -1.8, 0.03], [-1.25, 0.02, -3.06]]}], "infrared_active_frequencies_cm-1": [75, 135, 138, 140, 155, 167, 188, 192, 198, 198, 201, 204, 231, 235, 242, 247, 255, 260, 269, 290, 306, 312, 337, 344, 346, 367, 373, 376, 400, 410, 412, 418, 439, 445, 474, 558, 564, 593, 593, 607, 655, 667, 676], "permittivity_that_each_adds": [0.06, 0.89, 0.11, 0.08, 0.0, 0.18, 0.16, 0.0, 0.01, 0.18, 0.04, 1.09, 0.12, 0.04, 0.38, 0.27, 0.45, 0.8, 0.02, 0.37, 0.14, 0.22, 0.71, 0.76, 0.0, 0.45, 0.17, 0.42, 0.1, 0.05, 0.09, 0.01, 0.04, 0.07, 0.0, 0.12, 0.25, 0.0, 0.5, 0.35, 0.24, 0.0, 0.0], "other_optical_frequencies_cm-1": [79, 93, 95, 109, 117, 143, 146, 154, 163, 173, 182, 183, 186, 189, 199, 200, 201, 208, 211, 214, 214, 228, 238, 239, 244, 244, 265, 265, 265, 276, 281, 299, 301, 302, 317, 323, 323, 347, 350, 362, 365, 374, 392, 393, 404, 416, 435, 440, 449, 449, 485, 487, 558, 560, 606, 608, 620, 663, 672, 722, 758, 760], "highest_polar_longitudinal_frequency_cm-1": 758}, "ground_state": {"method": "r²SCAN+U", "program": "dft", "energy_above_hull_meV_per_atom": 6, "magnetic_order": "antiferromagnetic"}, "notes_on_the_results": {"notes": ["Those differ slightly, which adds to the error of any difference between the runs, and can by itself fail a check.", "Perturbation theory here doesn't take r²SCAN with spin, so the electronic permittivity is HSE06's, on the same structure. The field's k-mesh was a little too coarse. So HSE06's response is corrected by half of the change that PBEsol+U shows from that mesh to a converged one, since HSE06's electronic permittivity changed by about that share in our tests. Uncorrected, the mean electronic permittivity is 4.30.", "Of the 9.95 that the ions add to the mean permittivity, 1.09 comes from the vibration at 204 cm⁻¹ (kinetic energy 46% Ca, 26% Mn and 24% O), 0.89 from that at 135 cm⁻¹ (31% O, 24% Fe, 24% Ca and 21% Mn) and 0.80 from that at 260 cm⁻¹ (53% Ca, 21% Fe and 21% O). The polar vibrations' mean frequency, weighted by what each adds and taken over inverse squares, is 241 cm⁻¹. That leaves out those under 135 cm⁻¹, which together add only 0.06.", "The lowest optical vibration's kinetic energy is 42% Ca, 33% Mn and 25% O, and the highest one's 99% O.", "Where the gap without exact exchange is narrow or closed, as it is here, HSE06's electronic permittivity can be far off.", "Whether it has a gap depends on its magnetic state, since it is a metal in at least one other that was tried.", "The structure's symmetry forbids piezoelectricity.", "For comparison, the crystal was relaxed again and calculated wholly in PBEsol, with a U of 3.5 eV on Fe and 3.9 eV on Mn. Its volume there is 0.9% smaller. Its gap on the k-mesh is then 1.34 eV. That gives a mean electronic permittivity of 5.42 and a static one of 15.5, with the lowest vibration at 73 cm⁻¹. That relaxation, and any run in PBEsol with phonons or Berry phases, count in this record's times, but not in its values."]}, "run_times": {"this_property": ["r²SCAN+U finite-difference Γ-point phonons with their ground state (36 atoms, 32 k-points, spin-polarised): 20 min on 16 vCPUs (AMD EPYC).", "r²SCAN+U single point with Berry-phase polarisation, 30 runs (36 atoms, 72 k-points, spin-polarised): 54 to 92 s each on 16 vCPUs (AMD EPYC), summing to 38 min.", "HSE06 single point (36 atoms, 12 k-points, spin-polarised): 7.4 min on 16 vCPUs (AMD EPYC).", "HSE06 DFPT permittivity and Born charges with their ground state (36 atoms, 12 k-points, spin-polarised): 34 min on 32 vCPUs (Intel Xeon).", "PBEsol+U single point, 2 runs (36 atoms, 18 k-points, spin-polarised): 29 to 35 s each on 4 vCPUs (AMD EPYC).", "PBEsol+U single point, 2 runs (36 atoms, 100 k-points, spin-polarised): 35 to 38 s each on 16 vCPUs (AMD EPYC).", "PBEsol+U search for the lowest filling of the orbitals (36 atoms, 9 k-points, spin-polarised, light settings): 28 s on 4 vCPUs (AMD EPYC).", "PBEsol+U single point with band energies, 4 runs (36 atoms, 100 k-points, spin-polarised): from 41 s (bands at 11 k-points) to 74 s (bands at 64 k-points) on 16 vCPUs (AMD EPYC), summing to 3.8 min.", "PBEsol+U DFPT permittivity and Born charges with their ground state (36 atoms, 12 k-points, spin-polarised): 5.6 min on 16 vCPUs (AMD EPYC).", "PBEsol+U DFPT permittivity and Born charges with their ground state (36 atoms, 50 k-points, further k-points of its own for the field's response, spin-polarised): 4.4 min on 16 vCPUs (AMD EPYC).", "PBEsol+U relaxation (36 atoms, 18 k-points, spin-polarised, 6 steps): 29 s on 16 vCPUs (AMD EPYC).", "PBEsol+U DFPT Γ-point phonons, permittivity and Born charges with their ground state (36 atoms, 50 k-points, further k-points of its own for the field's response, spin-polarised): 15 min on 16 vCPUs (AMD EPYC).", "Together these used 44 vCPU-hours."]}}